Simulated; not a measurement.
{"subject": "A step of wet etching: the Ge–Si bond of GeH₂(SiH₃)–SiH₃, attacked in water by F⁻, with 4 further water molecules", "context": "The cluster is a free molecule that stands for one site of SiGe, with no lattice to hold it. The etchant is met in ammonium fluoride and buffered HF. Clusters and etchants are crossed systematically, so this needn't be a workable etch, and one step's rate isn't a film's etch rate.", "cluster_smiles": "[SiH3][GeH2:1][SiH3:2]", "etchant_smiles": "[F-:3]", "numbered_atoms": "1 is the centre, 2 leaves it, and 3 or an atom like it attacks. Protons on N, O, S and halogens are free to move, so the names are of the starting forms.", "total_charge": -1, "method": {"search": "A learned potential (OrbMol-v2), with a correction for the solvent that we fitted to DFT, searched at random for the complexes, intermediates and saddles, with protons passing directly or by way of the other molecules. It kept only paths on which the named etchant breaks the named bond, though a water may bind the centre too, and which leave the cluster's other bonds whole. So an attack by another of the molecules, on another bond or on a capping group may be faster. Most of that search ran on a quicker network that we taught to copy the potential, which then refined the lowest. All structures are closed shells, so no path by way of radicals, or of the solid's own electrons and holes, was searched.", "structures_and_vibrations": "B3LYP-D4 in PySCF, in a C-PCM continuum of water with SMD's radii (but at least 2 Å for metals), then converged the lowest candidates, followed each saddle downhill to both its ends by relaxations in short steps, and gave the vibrations, by differences of its forces. Its basis is def2-SVP on H to F, and def2-TZVP on heavier atoms without the main groups' f functions, with diffuse functions on N, chalcogens and halogens. Every structure, vibration and energy here is from DFT or beyond. ", "energies": "Final energies are single points by PySCF, in the def2-TZVPD basis with density fitting, in SMD's continuum of water at 25 °C, with SMD18's radii for Br and I and at least 2 Å for each metal. Elements past Kr have def2's scalar-relativistic core potentials, and there is no other relativity, no spin–orbit coupling and no counterpoise correction. The second continuum is C-PCM, with 1.2 times the van der Waals radii (1.32 Å for H, and at least 2.4 Å for metals) and no surface tensions. The values in a vacuum are on the same structures. There most ions with two or more negative charges don't bind their last electrons, which only the basis holds in. CCSD(T) is a composite estimate of its basis limit in a vacuum, with ωB97M-V's solvation energy added: Hartree–Fock in quadruple zeta, MP2's correlation extrapolated from triple and quadruple zeta (both by PySCF), and Psi4's DLPNO-CCSD(T) less its local MP2 in triple zeta, with its normal cut-offs, but for a tight one on pairs and looser ones on triples. The bases are jun-cc-pV(n+d)Z for H, B to F and Al to Cl, cc-pwCVnZ for the d block, and aug-cc-pwCVnZ less its highest diffuse shell for the heavier p block, with core potentials from Cu on. The d block's outer cores and the heavier p block's d shells are correlated, and other cores are frozen. On 14 small reactions of ours, the local approximation was 0.014 eV (0.6% of their mean size) from canonical CCSD(T) on average, and at most 0.04 eV (3%), and bound every complex a little too weakly. ωB97M-V was repeated in def2-QZVPPD, as a check of the basis. Psi4 repeated ωB97M-V as a second code, with PCMSolver's IEF-PCM on the same spheres, in the median of five tilings. It began from PySCF's orbitals in a small basis, and took from PySCF SMD's surface tensions and any core potentials' integrals.", "charges_and_bond_orders": "Charges, Wiberg's bond orders (both in intrinsic atomic orbitals) and frontier levels are ωB97M-V's in SMD. Atoms are numbered by their lines in that point's own structure, and angles are in degrees.", "free_energies": "A free energy adds to each method's energy the zero-point and thermal terms of a rigid rotor and harmonic oscillator, with Grimme's free-rotor entropy for soft modes, at 1 mol/L. Each state is the lowest arrangement that was found for it, with no symmetry number or entropy of conformers, so values are for one bond. Changes of conformer and of hydrogen bonds, the moves of protons away from an intermediate's centre or within the reactants' and products' complexes, and a metal's uptake of water are all taken to be fast.", "barriers_and_rates": "The barrier is the largest rise in free energy along the path, from the separate reactants, their complex, or any intermediate that is reached before that rise's top. B3LYP-D4, with estimated thermal terms, judges which minima off the path are so reached. But where such a minimum seemed deep enough to raise the barrier, and its way in lay within about 30 kJ/mol of that top, ωB97M-V at 25 °C settles it for all methods. Every method's barrier is along the path that is lowest by ωB97M-V, which needn't be its own lowest. Rates are Eyring's, with no tunnelling or recrossing. The continuum is that of pure water at 25 °C at every temperature, which is a rough stand-in for a hot or concentrated bath, and its own entropy is counted in the energy. Bringing molecules together costs a gas's entropy here, so a barrier from the separate reactants probably grows too fast with temperature, by roughly 15 kJ/mol in 100 K, and these rates give no reliable activation energy."}, "known_errors": "These calculations missed their check against measurements, in every method. On 31 measured rates of molecules in water, ωB97M-V's barriers are 13 kJ/mol (17%) off on average, which is over a hundredfold in rate. It orders 49 of 53 clearly different pairs of molecules' rates rightly, but its differences are about as far off as the measured ones are large. Against 19 etch rates of Si, Ge and their compounds, each taken as one site's barrier, it's 27 kJ/mol (30%) off, and orders only 16 of 21 clear pairs rightly, so it doesn't predict selectivities. Its 22 activation energies are 30 kJ/mol (51%) too low on average. No molecule tested an oxidation, fluoride's attack on Si, or any bond of Si or Ge but Si–O, and nothing tested HfO₂, ZrO₂, a low-k film or any III–V compound but AlN. For bonds of Ge, ωB97M-V rightly makes SiGe slower than Si in TMAH, but with a barrier 40 kJ/mol (46%) too high. That of Ge in H₂O₂ is 57 (83%) too high, which wrongly makes it slower than Si there, though it really etches far faster. In our own tests, three new searches in place of the one, with an earlier and less thorough way of following them up, moved 102 barriers by 4 kJ/mol (6%) on average, 13 of them by over 10, and by at most 26. Converging and vibrating the structures again in a triple-zeta basis on every atom moved 21 smaller cases' barriers by 1.2 kJ/mol (1.4%) on average, and by at most 4. The forces leave out the grid's response. Adding it, on a finer grid, moved 34 structures' free energies by 0.3 kJ/mol on average (0.4% of a typical barrier), and by at most 3.", "separate_reactants": {"about": "The zero of every level is the cluster alone at 1 mol/L, and the etchant together with its waters at 1 mol/L, each in the continuum. The etchant's waters are arranged as in a further search, for forms with fewer hydrogen bonds, whose softer vibrations lower the free energy. ", "cluster": {"centre": "Ge2", "centre's_charge": 0.05, "centre's_neighbours": [{"atoms": "Ge2–Si3", "group": "SiH₃, which leaves", "length_ang": 2.391, "bond_order": 1.0, "charge": 0.44}, {"atoms": "Ge2–Si1", "group": "SiH₃", "length_ang": 2.391, "bond_order": 1.0, "charge": 0.44, "angle_from_the_leaving_atom": 111}, {"atoms": "Ge2–H7", "group": "H", "length_ang": 1.545, "bond_order": 0.97, "charge": -0.07, "angle_from_the_leaving_atom": 109}, {"atoms": "Ge2–H8", "group": "H", "length_ang": 1.545, "bond_order": 0.97, "charge": -0.07, "angle_from_the_leaving_atom": 109}], "highest_filled_eV": -9.633, "lowest_empty_eV": 1.108}, "etchant_with_its_waters": {"molecules": "F⁻ + 4 H₂O", "highest_filled_eV": -11.175, "imaginary_modes_counted_as_real_per_cm": ["52i", "10i"]}}, "mechanism": "direct: no adduct of the new group was found to lie on the path", "lowest_path_found": [{"point": "the reactants' complex", "molecules": "GeSi₂H₈ + F⁻ + 4 H₂O", "free_energy_at_25_C_kJ_per_mol": {"ωB97M-V": 38.7, "PBE0-D3(BJ)": 38.3, "r²SCAN-D4": 38.4, "LC-ωPBE-D3(BJ)": 39.2, "ωB97M-V in C-PCM": 47.6}, "energy_without_thermal_terms_by_ωB97M-V_kJ_per_mol": -22.9, "centre": "Ge2", "centre's_charge": 0.05, "centre's_neighbours": [{"atoms": "Ge2–Si3", "group": "SiH₃, which leaves", "length_ang": 2.391, "bond_order": 1.0, "charge": 0.43}, {"atoms": "Ge2–Si1", "group": "SiH₃", "length_ang": 2.391, "bond_order": 1.0, "charge": 0.44, "angle_from_the_leaving_atom": 112}, {"atoms": "Ge2–H12", "group": "H", "length_ang": 1.546, "bond_order": 0.97, "charge": -0.07, "angle_from_the_leaving_atom": 109}, {"atoms": "Ge2–H13", "group": "H", "length_ang": 1.544, "bond_order": 0.96, "charge": -0.07, "angle_from_the_leaving_atom": 111}], "imaginary_modes_counted_as_real_per_cm": ["67i"]}, {"point": "saddle 1", "what": "Between the two ends of its descents, Ge2–F4 forms, Ge2–O5 forms and Ge2–Si3 breaks.", "unstable_mode_per_cm": "88i", "that_mode_mostly_changes": ["Ge2–O5"], "free_energy_at_25_C_kJ_per_mol": {"ωB97M-V": 182.4, "PBE0-D3(BJ)": 189.8, "r²SCAN-D4": 188.4, "LC-ωPBE-D3(BJ)": 202.4, "ωB97M-V in C-PCM": 176.3}, "energy_without_thermal_terms_by_ωB97M-V_kJ_per_mol": 117.4, "centre": "Ge2", "centre's_charge": 0.68, "centre's_neighbours": [{"atoms": "Ge2–Si3", "group": "SiH₃, which leaves", "length_ang": 4.103, "bond_order": 0, "charge": -0.28}, {"atoms": "Ge2–Si1", "group": "SiH₃", "length_ang": 2.395, "bond_order": 0.97, "charge": 0.41, "angle_from_the_leaving_atom": 63}, {"atoms": "Ge2–F4", "group": "F", "length_ang": 1.846, "bond_order": 0.54, "charge": -0.6, "hydrogen_bonds_accepted": 1, "angle_from_the_leaving_atom": 142}, {"atoms": "Ge2–O5", "group": "OH₂", "length_ang": 3.188, "bond_order": 0.03, "charge": -0.79, "hydrogen_bonds_accepted": 1, "angle_from_the_leaving_atom": 52}, {"atoms": "Ge2–H12", "group": "H", "length_ang": 1.534, "bond_order": 0.94, "charge": -0.09, "angle_from_the_leaving_atom": 117}, {"atoms": "Ge2–H13", "group": "H", "length_ang": 1.535, "bond_order": 0.95, "charge": -0.08, "angle_from_the_leaving_atom": 64}]}, {"point": "intermediate 1", "what": "an intermediate with the bond broken and a new group on the centre", "molecules": "GeSiH₇OF + SiH₃⁻ + 3 H₂O", "free_energy_at_25_C_kJ_per_mol": {"ωB97M-V": 176.5, "PBE0-D3(BJ)": 184.4, "r²SCAN-D4": 178.8, "LC-ωPBE-D3(BJ)": 197.7, "ωB97M-V in C-PCM": 165.6}, "energy_without_thermal_terms_by_ωB97M-V_kJ_per_mol": 103.9, "centre": "Ge2", "centre's_charge": 0.66, "centre's_neighbours": [{"atoms": "Ge2–Si3", "group": "SiH₃, which leaves", "length_ang": 4.471, "bond_order": 0, "charge": -0.29}, {"atoms": "Ge2–Si1", "group": "SiH₃", "length_ang": 2.392, "bond_order": 0.98, "charge": 0.4, "angle_from_the_leaving_atom": 62}, {"atoms": "Ge2–F4", "group": "F", "length_ang": 1.959, "bond_order": 0.4, "charge": -0.65, "hydrogen_bonds_accepted": 1, "angle_from_the_leaving_atom": 140}, {"atoms": "Ge2–O5", "group": "OH₂", "length_ang": 2.24, "bond_order": 0.29, "charge": -0.75, "hydrogen_bonds_accepted": 0, "angle_from_the_leaving_atom": 45}, {"atoms": "Ge2–H12", "group": "H", "length_ang": 1.531, "bond_order": 0.94, "charge": -0.1, "angle_from_the_leaving_atom": 127}, {"atoms": "Ge2–H13", "group": "H", "length_ang": 1.533, "bond_order": 0.94, "charge": -0.09, "angle_from_the_leaving_atom": 76}]}, {"point": "saddle 2", "what": "Between the two ends of its descents, Ge2–F4 breaks and H18 moves from O5 to Si3.", "unstable_mode_per_cm": "1124i", "that_mode_mostly_changes": ["O5–H18", "Si3–H18"], "free_energy_at_25_C_kJ_per_mol": {"ωB97M-V": 184.2, "PBE0-D3(BJ)": 187.0, "r²SCAN-D4": 174.6, "LC-ωPBE-D3(BJ)": 198.9, "ωB97M-V in C-PCM": 172.6}, "energy_without_thermal_terms_by_ωB97M-V_kJ_per_mol": 121.3, "centre": "Ge2", "centre's_charge": 0.66, "centre's_neighbours": [{"atoms": "Ge2–Si3", "group": "SiH₃, which leaves", "length_ang": 4.272, "bond_order": 0, "charge": -0.03}, {"atoms": "Ge2–Si1", "group": "SiH₃", "length_ang": 2.39, "bond_order": 0.97, "charge": 0.39, "angle_from_the_leaving_atom": 66}, {"atoms": "Ge2–F4", "group": "F", "length_ang": 2.06, "bond_order": 0.32, "charge": -0.68, "hydrogen_bonds_accepted": 1, "angle_from_the_leaving_atom": 141}, {"atoms": "Ge2–O5", "group": "OH₂", "length_ang": 2.065, "bond_order": 0.42, "charge": -0.8, "hydrogen_bonds_accepted": 0, "angle_from_the_leaving_atom": 43}, {"atoms": "Ge2–H12", "group": "H", "length_ang": 1.533, "bond_order": 0.94, "charge": -0.1, "angle_from_the_leaving_atom": 131}, {"atoms": "Ge2–H13", "group": "H", "length_ang": 1.535, "bond_order": 0.94, "charge": -0.1, "angle_from_the_leaving_atom": 79}], "other_changing_bonds": [{"atoms": "Si3–H18", "length_ang": 1.869, "bond_order": 0.52}, {"atoms": "O5–H18", "length_ang": 1.218, "bond_order": 0.41}]}, {"point": "the products' complex", "molecules": "GeSiH₆OF⁻ + SiH₄ + 3 H₂O", "free_energy_at_25_C_kJ_per_mol": {"ωB97M-V": 51.6, "PBE0-D3(BJ)": 71.0, "r²SCAN-D4": 60.0, "LC-ωPBE-D3(BJ)": 61.2, "ωB97M-V in C-PCM": 56.2}, "energy_without_thermal_terms_by_ωB97M-V_kJ_per_mol": -1.2, "centre": "Ge2", "centre's_charge": 0.65, "centre's_neighbours": [{"atoms": "Ge2–Si3", "group": "SiH₄, which leaves", "length_ang": 4.084, "bond_order": 0, "charge": 0.57}, {"atoms": "Ge2–Si1", "group": "SiH₃", "length_ang": 2.382, "bond_order": 0.97, "charge": 0.4}, {"atoms": "Ge2–F4", "group": "F", "length_ang": 2.372, "bond_order": 0.17, "charge": -0.68, "hydrogen_bonds_accepted": 2}, {"atoms": "Ge2–O5", "group": "OH", "length_ang": 1.907, "bond_order": 0.6, "charge": -0.88, "hydrogen_bonds_accepted": 1}, {"atoms": "Ge2–H12", "group": "H", "length_ang": 1.534, "bond_order": 0.95, "charge": -0.09}, {"atoms": "Ge2–H13", "group": "H", "length_ang": 1.539, "bond_order": 0.93, "charge": -0.11}], "imaginary_modes_counted_as_real_per_cm": ["80i", "10i"]}], "barrier": {"at_25_C_kJ_per_mol": {"ωB97M-V": 184.2, "PBE0-D3(BJ)": 189.8, "r²SCAN-D4": 188.4, "LC-ωPBE-D3(BJ)": 202.4, "ωB97M-V in C-PCM": 176.3}, "range_over_the_methods_kJ_per_mol": 26.1, "that_range_as_percent_of_ωB97M-V's_barrier": 14, "by_ωB97M-V_it_runs": "from the separate reactants to saddle 2", "its_parts_by_ωB97M-V_kJ_per_mol": {"energy_in_a_vacuum": 65.5, "the_continuum": 55.9, "zero_point_energy": -1.6, "thermal_enthalpy": -4.6, "minus_T_times_entropy": 69.1}, "the_same_rise_by_the_structures'_B3LYP-D4_kJ_per_mol": 191.8, "the_same_rise_in_repeats_kJ_per_mol": {"ωB97M-V/def2-QZVPPD": 187.2, "ωB97M-V by Psi4": 184.0}}, "rates": [{"celsius": 25, "barrier_by_ωB97M-V_kJ_per_mol": 184.2, "log10_of_the_rate_per_second_with_1_mol_per_L_of_etchant": {"ωB97M-V": -19.5, "PBE0-D3(BJ)": -20.5, "r²SCAN-D4": -20.2, "LC-ωPBE-D3(BJ)": -22.7, "ωB97M-V in C-PCM": -18.1}, "log10_of_the_dilute_rate_constant_from_the_separate_reactants_by_ωB97M-V_L_per_mol_s": -19.5}, {"celsius": 80, "barrier_by_ωB97M-V_kJ_per_mol": 196.1, "log10_of_the_rate_per_second_with_1_mol_per_L_of_etchant": {"ωB97M-V": -16.1, "PBE0-D3(BJ)": -16.8, "r²SCAN-D4": -16.6, "LC-ωPBE-D3(BJ)": -18.7, "ωB97M-V in C-PCM": -14.8}}], "another_path": {"mechanism": "direct: no adduct of the new group was found to lie on the path", "points": ["the reactants' complex", {"point": "held point 1", "what": "No lower saddle was found for this part, in which Ge2–F4 forms and Ge2–Si3 breaks. In its place this is the structure relaxed with Ge2–Si3 held apart, from which DFT falls to the bonded side when it's let go.", "force_left_on_that_bond_eV_per_ang": 0.14, "free_energy_at_25_C_kJ_per_mol": {"ωB97M-V": 176.4, "PBE0-D3(BJ)": 179.9, "r²SCAN-D4": 179.9, "LC-ωPBE-D3(BJ)": 193.4, "ωB97M-V in C-PCM": 175.3}, "energy_without_thermal_terms_by_ωB97M-V_kJ_per_mol": 111.0, "centre": "Ge2", "centre's_charge": 0.69, "centre's_neighbours": [{"atoms": "Ge2–Si3", "group": "SiH₃, which leaves", "length_ang": 3.905, "bond_order": 0.06, "charge": -0.29}, {"atoms": "Ge2–Si1", "group": "SiH₃", "length_ang": 2.395, "bond_order": 0.97, "charge": 0.42, "angle_from_the_leaving_atom": 71}, {"atoms": "Ge2–F4", "group": "F", "length_ang": 1.834, "bond_order": 0.56, "charge": -0.62, "hydrogen_bonds_accepted": 0, "angle_from_the_leaving_atom": 167}, {"atoms": "Ge2–H12", "group": "H", "length_ang": 1.538, "bond_order": 0.94, "charge": -0.09, "angle_from_the_leaving_atom": 73}, {"atoms": "Ge2–H13", "group": "H", "length_ang": 1.534, "bond_order": 0.94, "charge": -0.09, "angle_from_the_leaving_atom": 91}]}, {"point": "intermediate 2", "what": "an intermediate with the bond broken and a new group on the centre", "molecules": "GeSiH₅F + SiH₃⁻ + 4 H₂O", "free_energy_at_25_C_kJ_per_mol": {"ωB97M-V": 174.9, "PBE0-D3(BJ)": 180.1, "r²SCAN-D4": 179.8, "LC-ωPBE-D3(BJ)": 196.8, "ωB97M-V in C-PCM": 170.9}, "energy_without_thermal_terms_by_ωB97M-V_kJ_per_mol": 104.0, "centre": "Ge2", "centre's_charge": 0.65, "centre's_neighbours": [{"atoms": "Ge2–Si3", "group": "SiH₃, which leaves", "length_ang": 3.572, "bond_order": 0.06, "charge": -0.24}, {"atoms": "Ge2–Si1", "group": "SiH₃", "length_ang": 2.388, "bond_order": 0.97, "charge": 0.42, "angle_from_the_leaving_atom": 78}, {"atoms": "Ge2–F4", "group": "F", "length_ang": 1.868, "bond_order": 0.5, "charge": -0.61, "hydrogen_bonds_accepted": 1, "angle_from_the_leaving_atom": 162}, {"atoms": "Ge2–H12", "group": "H", "length_ang": 1.529, "bond_order": 0.94, "charge": -0.09, "angle_from_the_leaving_atom": 66}, {"atoms": "Ge2–H13", "group": "H", "length_ang": 1.537, "bond_order": 0.95, "charge": -0.08, "angle_from_the_leaving_atom": 97}]}, {"point": "saddle 3", "what": "Between the two ends of its descents, Ge2–O5 forms, H17 moves from O5 to O8 and H20 moves from O8 to Si3.", "unstable_mode_per_cm": "1250i", "that_mode_mostly_changes": ["O8–H20", "Si3–H20"], "free_energy_at_25_C_kJ_per_mol": {"ωB97M-V": 194.4, "PBE0-D3(BJ)": 195.5, "r²SCAN-D4": 184.9, "LC-ωPBE-D3(BJ)": 208.7, "ωB97M-V in C-PCM": 183.5}, "energy_without_thermal_terms_by_ωB97M-V_kJ_per_mol": 134.7, "centre": "Ge2", "centre's_charge": 0.69, "centre's_neighbours": [{"atoms": "Ge2–Si3", "group": "SiH₃, which leaves", "length_ang": 4.097, "bond_order": 0, "charge": 0.02}, {"atoms": "Ge2–Si1", "group": "SiH₃", "length_ang": 2.388, "bond_order": 0.98, "charge": 0.42, "angle_from_the_leaving_atom": 74}, {"atoms": "Ge2–F4", "group": "F", "length_ang": 1.869, "bond_order": 0.5, "charge": -0.66, "hydrogen_bonds_accepted": 0, "angle_from_the_leaving_atom": 100}, {"atoms": "Ge2–O5", "group": "OH₂", "length_ang": 2.501, "bond_order": 0.17, "charge": -0.74, "hydrogen_bonds_accepted": 1, "angle_from_the_leaving_atom": 82}, {"atoms": "Ge2–H12", "group": "H", "length_ang": 1.533, "bond_order": 0.94, "charge": -0.1, "angle_from_the_leaving_atom": 47}, {"atoms": "Ge2–H13", "group": "H", "length_ang": 1.536, "bond_order": 0.94, "charge": -0.1, "angle_from_the_leaving_atom": 156}], "other_changing_bonds": [{"atoms": "Si3–H20", "length_ang": 1.819, "bond_order": 0.59}, {"atoms": "O8–H20", "length_ang": 1.274, "bond_order": 0.37}]}, "the products' complex"], "barrier_at_25_C_kJ_per_mol": {"ωB97M-V": 194.4, "PBE0-D3(BJ)": 195.5, "r²SCAN-D4": 184.9, "LC-ωPBE-D3(BJ)": 208.7, "ωB97M-V in C-PCM": 183.5}}, "net_reaction": {"about": "That bond's reaction with the neutral reagent, between separate molecules in the continuum with no explicit water, each at 1 mol/L but for water, which is pure. Against eight measured equilibria, ωB97M-V's net reactions are 28 kJ/mol (109%) too favourable for the four in which HF replaces a borate's OH, and 6 (47%) off on average for the rest. Against the NBS tables (Wagman et al., J. Phys. Chem. Ref. Data 11, Suppl. 2, 1982), ωB97M-V in SMD hydrates a lone HF 14 kJ/mol (43%) too weakly, and a water 4 kJ/mol (16%) too strongly, which by itself makes the side with HF too high.", "smiles": "F + [SiH3][GeH2][SiH3] >> [F][GeH2][SiH3] + [SiH4]", "free_energy_at_25_C_kJ_per_mol": {"ωB97M-V": -35.2, "PBE0-D3(BJ)": -17.0, "r²SCAN-D4": -30.0, "LC-ωPBE-D3(BJ)": -25.3, "CCSD(T)": -23.0, "ωB97M-V in C-PCM": -32.1}, "energy_without_thermal_terms_by_ωB97M-V_kJ_per_mol": -26.7}, "other_saddles_or_held_points": {"about": "These are the structures' own B3LYP-D4 energies, with no thermal terms, above the reactants' complex. None is on the paths above.", "list": [{"between": ["intermediate 2", "intermediate 1"], "is_a_saddle": false, "energy_kJ_per_mol": 152.7, "changing_bonds_ang": ["Ge–O 3.46"]}]}, "starts_in_the_search": 9086, "series": ["Ge–SiH₃, with H or SiH₃ on the centre, in which what changes is the number of SiH₃ groups on the centre", "Ge(SiH₃)–SiH₃, with H or OH on the centre, in which what changes is the number of OH groups on the centre", "Ge(SiH₃)–SiH₃, with H or F on the centre, in which what changes is the number of F groups on the centre", "MH₂ with two M′H₃ groups, one of which leaves, in which what changes is the elements M and M′", "GeH₂(SiH₃)–SiH₃ with each etchant"], "structures_ang": {"the separate cluster": ["Si -1.481 -1.152 -0.720", "Ge -0.502 0.791 0.270", "Si 1.864 0.550 0.514", "H -1.223 -2.344 0.131", "H -2.951 -0.991 -0.875", "H -0.888 -1.396 -2.061", "H -0.806 2.025 -0.609", "H -1.141 1.042 1.655", "H 2.465 1.764 1.126", "H 2.170 -0.618 1.382", "H 2.494 0.328 -0.813"], "the reactants' complex": ["Si -1.171 1.926 1.888", "Ge -2.013 -0.207 1.210", "Si -0.643 -1.994 2.013", "F 1.284 0.012 -1.372", "O 2.756 0.450 0.749", "O 2.882 0.139 -3.450", "O -0.511 1.879 -1.814", "O -0.120 -2.185 -1.685", "H 0.262 2.069 1.525", "H -1.292 2.054 3.365", "H -1.935 3.033 1.257", "H -3.437 -0.379 1.788", "H -2.144 -0.271 -0.327", "H -1.140 -3.308 1.529", "H 0.764 -1.822 1.575", "H -0.674 -2.001 3.500", "H 2.177 0.899 1.382", "H 2.178 0.285 -0.043", "H 2.261 0.087 -2.676", "H 2.322 -0.018 -4.225", "H -1.355 1.470 -1.569", "H 0.163 1.174 -1.633", "H -1.023 -1.937 -1.437", "H 0.408 -1.355 -1.548"], "saddle 1": ["Si 0.090 -1.448 -0.853", "Ge -0.410 0.846 -1.322", "Si 3.535 -0.104 -0.710", "F -1.766 0.691 -2.565", "O 1.399 1.551 1.207", "O -0.566 0.347 2.670", "O -2.685 -0.814 1.385", "O -3.980 -0.100 -0.977", "H 0.464 -1.650 0.564", "H 1.158 -1.932 -1.757", "H -1.154 -2.211 -1.142", "H -1.116 1.668 -0.236", "H 0.619 1.673 -2.106", "H 3.876 -1.582 -0.538", "H 3.462 -0.097 -2.234", "H 4.962 0.433 -0.589", "H 1.941 2.199 1.685", "H 2.057 1.017 0.654", "H 0.156 0.774 2.143", "H -0.873 1.036 3.278", "H -1.905 -0.377 1.808", "H -2.491 -1.762 1.419", "H -3.474 -0.329 -0.165", "H -3.299 0.172 -1.619"], "intermediate 1": ["Si 0.892 -0.586 -1.018", "Ge -1.130 0.686 -0.923", "Si 2.737 2.762 -0.071", "F -1.991 -0.373 -2.329", "O -0.335 1.921 0.768", "O -1.168 -2.330 1.385", "O -0.464 -0.002 2.703", "O -2.607 -2.590 -0.966", "H 1.828 0.049 -1.982", "H 0.580 -1.954 -1.510", "H 1.551 -0.688 0.304", "H -2.252 0.378 0.073", "H -1.245 2.000 -1.704", "H 3.479 3.999 0.435", "H 3.859 1.756 0.181", "H 3.016 2.977 -1.558", "H -0.293 1.299 1.541", "H 0.623 2.212 0.577", "H -1.665 -2.401 0.532", "H -0.389 -2.893 1.265", "H -0.711 -0.817 2.199", "H 0.394 -0.210 3.104", "H -2.408 -1.824 -1.556", "H -2.298 -3.369 -1.452"], "saddle 2": ["Si 0.880 -0.647 -1.049", "Ge -1.056 0.740 -0.847", "Si 2.618 2.751 -0.006", "F -1.957 -0.386 -2.318", "O -0.273 1.904 0.667", "O -1.176 -2.332 1.389", "O -0.360 -0.027 2.696", "O -2.637 -2.509 -0.944", "H 1.796 -0.058 -2.063", "H 0.517 -2.014 -1.503", "H 1.618 -0.752 0.234", "H -2.239 0.387 0.061", "H -1.198 1.978 -1.742", "H 3.131 4.063 0.552", "H 3.734 1.817 0.411", "H 2.943 2.931 -1.474", "H -0.225 1.321 1.463", "H 0.873 2.242 0.428", "H -1.683 -2.379 0.540", "H -0.414 -2.915 1.257", "H -0.645 -0.829 2.194", "H 0.527 -0.243 3.021", "H -2.397 -1.743 -1.531", "H -2.377 -3.300 -1.439"], "the products' complex": ["Si -0.120 -1.482 0.187", "Ge -0.839 0.784 0.336", "Si 3.219 1.234 0.215", "F -1.327 0.228 -1.918", "O -0.537 1.239 2.164", "O 0.760 0.325 -3.454", "O -1.826 -0.520 3.774", "O -3.336 -1.378 -2.252", "H 0.930 -1.633 -0.852", "H -1.265 -2.365 -0.154", "H 0.446 -1.949 1.484", "H -2.344 1.080 0.354", "H 0.022 1.854 -0.358", "H 2.938 2.689 0.285", "H 4.646 0.986 0.539", "H 2.928 0.735 -1.150", "H 0.409 1.195 2.376", "H 2.362 0.519 1.193", "H -0.032 0.282 -2.848", "H 1.523 0.334 -2.858", "H -1.335 0.118 3.191", "H -1.497 -1.392 3.512", "H -3.167 -2.115 -1.648", "H -2.558 -0.767 -2.120"], "held point 1": ["Si 0.445 -0.990 2.609", "Ge -0.245 1.097 1.658", "Si 2.442 -0.554 -0.646", "F -1.203 1.867 3.018", "O -2.575 -1.789 0.751", "O 0.584 2.049 -1.845", "O -0.888 -1.304 -1.372", "O -1.828 1.006 -2.615", "H -0.601 -1.406 3.579", "H 0.618 -2.042 1.584", "H 1.720 -0.784 3.339", "H 0.848 2.152 1.420", "H -1.278 1.066 0.525", "H 2.528 -2.063 -0.840", "H 3.157 -0.482 0.696", "H 3.620 -0.160 -1.529", "H -2.784 -0.923 1.131", "H 0.000 -0.970 -1.104", "H 0.482 2.678 -1.113", "H 1.011 1.254 -1.424", "H -1.282 -0.543 -1.860", "H -1.948 -1.588 0.013", "H -0.980 1.465 -2.390", "H -1.844 0.965 -3.583"], "intermediate 2": ["Si 0.793 -1.899 -1.303", "Ge -0.275 0.140 -1.937", "Si 2.746 1.315 -0.434", "F -2.047 -0.407 -2.160", "O 0.506 0.986 2.024", "O -3.056 -0.506 0.437", "O -0.930 -1.362 1.975", "O -2.111 1.972 1.488", "H 1.727 -2.299 -2.384", "H -0.234 -2.957 -1.127", "H 1.544 -1.721 -0.039", "H -0.498 1.244 -0.902", "H 0.012 0.670 -3.351", "H 1.930 0.793 -1.646", "H 3.272 2.553 -1.159", "H 3.955 0.423 -0.709", "H 0.907 1.208 2.879", "H 1.238 1.127 1.349", "H -2.793 -0.511 -0.505", "H -2.303 -0.931 0.910", "H -0.327 -0.580 1.992", "H -0.359 -2.131 1.836", "H -1.186 1.704 1.675", "H -2.510 1.168 1.090"], "saddle 3": ["Si -0.234 1.575 1.484", "Ge -1.071 -0.565 2.132", "Si -2.451 0.119 -1.664", "F -2.556 -0.026 3.130", "O 0.944 -1.352 0.878", "O 2.422 0.746 -2.019", "O 3.305 0.184 0.596", "O 0.432 -0.999 -1.652", "H 0.239 1.576 0.082", "H 0.896 1.933 2.379", "H -1.306 2.590 1.648", "H -1.801 -1.454 1.118", "H -0.344 -1.334 3.245", "H -2.756 1.019 -0.486", "H -2.916 0.981 -2.819", "H -3.585 -0.879 -1.570", "H 0.743 -1.301 -0.117", "H 1.076 -2.292 1.073", "H 2.010 1.621 -2.073", "H -0.759 -0.550 -1.702", "H 3.087 0.463 -0.322", "H 2.542 -0.384 0.832", "H 0.427 -1.779 -2.229", "H 1.656 0.104 -1.943"]}, "run_times": ["search by a learned potential (OrbMol-v2) plus a model of solvation (24 atoms): 777 s on 32 vCPUs (AMD EPYC).", "convergence of saddles, with the descents to their ends, by B3LYP-D4 in C-PCM water, in PySCF, 5 runs (24 atoms): 593 to 1,185 s each on 8 vCPUs (AMD EPYC).", "relaxation of the lowest candidates by B3LYP-D4 in C-PCM water, in PySCF, 5 runs (24 atoms): 150 to 372 s each on 8 vCPUs (AMD EPYC, Intel Xeon).", "vibrations by B3LYP-D4 in C-PCM water, in PySCF, 8 runs (24 atoms): 518 to 992 s each on 16 vCPUs (AMD EPYC, Intel Xeon).", "def2-TZVPD single points in PySCF, in four functionals in SMD water, and in ωB97M-V also in C-PCM and a vacuum, 15 runs (2 to 24 atoms): 11 to 870 s each on 4 vCPUs (AMD EPYC, Intel Xeon).", "search by a learned potential (OrbMol-v2) plus a model of solvation, 2 runs (11 to 13 atoms): 19 to 417 s each on 16 vCPUs (AMD EPYC).", "relaxation of the lowest candidates by B3LYP-D4 in C-PCM water, in PySCF, 5 runs (2 to 13 atoms): 12 to 125 s each on 4 vCPUs (AMD EPYC).", "vibrations by B3LYP-D4 in C-PCM water, in PySCF, 5 runs (2 to 13 atoms): 7 to 176 s each on 4 vCPUs (AMD EPYC, Intel Xeon).", "search by a learned potential (OrbMol-v2) plus a model of solvation, 3 runs (2 to 8 atoms): 11 to 25 s each on 4 vCPUs (AMD EPYC).", "ωB97M-V/def2-QZVPPD single point in SMD water, in PySCF, 8 runs (24 atoms): 296 to 456 s each on 8 vCPUs (AMD EPYC, Intel Xeon).", "ωB97M-V/def2-QZVPPD single point in SMD water, in PySCF, 2 runs (11 to 13 atoms): 56 to 90 s each on 4 vCPUs (Intel Xeon)."]}